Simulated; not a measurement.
{"formula": "V6O11", "space_group": "P-1", "property": "band gap and magnetic moments under pressure", "method": {"name": "r²SCAN+U (U = 1 eV on V), from cells of slightly less and more volume with the shape and atoms relaxed, at 0 K", "program": "dft", "known_error": "In our tests of r²SCAN on nine mostly stiff crystals without moments, the gap's dE/d ln V was on average 1.0 eV from the measured one and its dE/dP 7 meV per GPa, though a soft crystal's error per GPa can be many times that, and those tests say nothing of a magnet's slopes."}, "notes": ["The remaining notes are on the crystal's structure and ground state.", "In our tests on oxides, the gap in r²SCAN with a U missed measured ones by 0.5 eV on average, and was about as often too wide as too narrow.", "r²SCAN+U can choose the wrong magnetic order, or give one to a crystal that really has none."], "caution": "The crystal's structure or ground state is in some doubt; see the notes after the results.", "structure": {"cell": {"a": 5.477, "b": 6.959, "c": 9.631, "alpha": 89.2, "beta": 80.3, "gamma": 72.09}, "sites": [["V", "2i", 0.1773, 0.2991, 0.0697], ["V", "2i", 0.1919, 0.7963, 0.0646], ["V", "2i", 0.241, 0.3537, 0.4125], ["V", "2i", 0.2378, 0.8563, 0.4219], ["V", "2i", 0.2902, 0.9393, 0.7633], ["V", "2i", 0.2996, 0.4245, 0.7482], ["O", "2i", 0.009, 0.5945, 0.1093], ["O", "2i", 0.0617, 0.9167, 0.2453], ["O", "2i", 0.0943, 0.1408, 0.471], ["O", "2i", 0.1247, 0.4819, 0.6095], ["O", "2i", 0.1839, 0.6995, 0.8567], ["O", "2i", 0.2049, 0.0472, 0.9715], ["O", "2i", 0.3369, 0.2385, 0.2101], ["O", "2i", 0.366, 0.5771, 0.3457], ["O", "2i", 0.4053, 0.8041, 0.5721], ["O", "2i", 0.4426, 0.1433, 0.705], ["O", "2i", 0.4812, 0.3209, 0.935]], "relaxed_in": "r²SCAN+U (U = 1 eV on V)", "starting_structure": "a calculated one from the Materials Project"}, "values": {"gap_slope_with_pressure_meV_per_GPa": -17.4, "gap_slope_with_log_volume_eV": 3.44, "least_direct_gap_slope_with_log_volume_eV": 3.65, "log_moment_slope_with_log_volume": 0.27, "hydrostatic_bulk_modulus_GPa": 197}, "ground_state": {"method": "r²SCAN+U", "program": "dft", "energy_above_hull_meV_per_atom": 0, "band_gap_eV": 0.39, "magnetic_order": "ferromagnetic"}, "notes_on_the_results": {"notes": ["With 1% less and more volume (steps of 0.01 in ln V), and the shape and atoms relaxed, in the same magnetic order, the pressure changes by +2.02 and −1.92 GPa, which is a bulk modulus of 197 GPa. Each 1% of volume changes a by 0.32%, b by 0.33% and c by 0.39%, and the angles too.", "The r²SCAN+U gap changes by −35 meV when squeezed and by +34 meV when stretched, so dE/d ln V is 3.44 eV and dE/dP is −17.4 meV per GPa.", "The least direct gap changes by −35 meV when squeezed and by +38 meV when stretched, so its dE/d ln V is 3.65 eV and its dE/dP is −18.5 meV per GPa.", "The integral of the spin density's size, which is 0.56 μB per atom, changes by −0.27% when squeezed and by +0.28% when stretched, so d ln m/d ln V is 0.27. The net moment doesn't change.", "The remaining notes are on the crystal's structure and ground state.", "Learned potentials relaxed some other structures of this formula and put them higher, and DFT didn't calculate them, so one may still be lower."]}, "run_times": {"this_property": ["r²SCAN+U relaxation in a fixed cell, 11 runs (34 atoms, 140 k-points, spin-polarised): from 1.8 min (1 step) to 41 min (11 steps) on 16 vCPUs, summing to 3.4 h.", "r²SCAN+U single point with band energies, 3 runs (34 atoms, 140 k-points, bands at 66 k-points, spin-polarised): 77 s to 3.0 min each on 16 vCPUs (AMD EPYC), summing to 5.6 min.", "Together these used 56 vCPU-hours."]}}